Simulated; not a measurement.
{"formula": "AgHgI", "space_group": "Pm", "property": "effective masses", "method": {"name": "r²SCAN+rVV10 without spin–orbit coupling or phonons, as the bare bands' conductivity masses, averaged over each edge's carriers at 300 K", "program": "The DFT code and BoltzTraP2 26.3.1", "known_error": "In our tests against HSE06 with spin–orbit coupling, r²SCAN's mean masses were 8% off for the electrons of 12 semiconductors and 13% off for the holes of nine, which were mostly too light."}, "notes": ["A carrier's mass is the harmonic mean over directions.", "The distance to the next band is the least at one k-point, among the states within 0.1 eV of the edge.", "Spin–orbit coupling on its heavy atoms can change the masses markedly.", "Coordinates of k are in the reciprocal axes of the conventional cell.", "The remaining notes are on the crystal's structure and ground state.", "r²SCAN+rVV10 puts Cu's and Ag's filled d levels too high, so such a compound's gap is typically 1 to 2 eV too narrow, and can close.", "With spin–orbit coupling a gap in r²SCAN+rVV10 is usually too narrow, so it needn't be nearer the real one than the gap without."], "caution": "The crystal's structure or ground state is in some doubt; see the notes after the results.", "structure": {"cell": {"a": 6.247, "b": 4.18, "c": 7.252, "beta": 109.03}, "sites": [["Ag", "1a", 0, 0, 0], ["Ag", "1b", -0.3265, 0.5, 0.4244], ["Hg", "1a", 0.4801, 0, 0.616], ["Hg", "1b", 0.1795, 0.5, 0.2976], ["I", "1a", 0.6271, 0, 0.1355], ["I", "1b", 0.0633, 0.5, 0.7517]], "relaxed_in": "r²SCAN+rVV10", "starting_structure": "a calculated one from the Alexandria database"}, "values": {"electron_mass_mₑ": 0.27, "electron_masses_by_direction_mₑ": {"along b": 0.15, "at 2° from a": 0.34, "at 2° from the normal to the ab plane": 0.59}, "electron_density_of_states_mass_mₑ": 0.47, "effective_density_of_conduction_states_at_300_K_per_cm3": 8.1e+18, "conduction_bottom_at": "near k = (0, 0.37, 0.49)", "distance_to_the_next_conduction_band_eV": 1.12, "hole_mass_mₑ": 1.0, "hole_masses_by_direction_mₑ": {"at 18° from a": 0.49, "at 18° from the normal to the ab plane": 1.7, "along b": 3.6}, "hole_density_of_states_mass_mₑ": 2.7, "effective_density_of_valence_states_at_300_K_per_cm3": 1.1e+20, "valence_top_at": "near k = (0.55, 0.04, −0.37)", "distance_to_the_next_valence_band_eV": 0.57}, "ground_state": {"method": "r²SCAN+rVV10", "program": "dft", "energy_above_hull_meV_per_atom": 65, "magnetic_order": "none"}, "notes_on_the_results": {"notes": ["The remaining notes are on the crystal's structure and ground state.", "The crystal's relaxation moved far from the starting structure."]}, "run_times": {"this_property": ["r²SCAN+rVV10 single point with band energies, 2 runs (6 atoms, 120 k-points): 21 s (bands at 2 k-points) and 33 s (bands at 88 k-points) on 4 vCPUs (Intel Xeon).", "r²SCAN+rVV10 single point with band energies, 4 runs (6 atoms, 120 k-points): from 10 s to 33 s (both of those: bands at 320 k-points) on 16 vCPUs, summing to 77 s.", "BoltzTraP2, band interpolation and Boltzmann transport (6 atoms, 3 bands, 575 irreducible k-points): 9 s on 4 vCPUs (AMD EPYC).", "Together these used 25 vCPU-minutes."]}}